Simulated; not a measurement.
{"formula": "La2Cu4AsP3", "space_group": "P-4m2", "property": "orbital make-up of the electronic states", "method": {"name": "r²SCAN, with Löwdin's projections of the states", "program": "our DFT code", "known_error": "In our tests on 61 crystals, our DFT code and VASP agreed within 0.05 eV on a centre and 1 point on a share nine times in ten, but another choice of orbitals often changes a share by 10 to 60% of itself, and typically moves a centre by 0.1 eV, or by 0.3 for an early metal's d and 0.7 for a metal's p."}, "notes": ["Our DFT code projects the states on free atoms' orbitals, made orthogonal by Löwdin's method, and our own script averages over energy, so counts and shares are approximate.", "A shell's centre is the mean energy of the middle 80% of its filled states, over all its element's atoms, and its marks are the means around their 10% and 90% points. Its count includes its share of the bonds, so a formally empty shell has one too.", "Energies are from the Fermi level, and states are counted down to −12 eV, or −17 for La 5d, As 4s, As 4p and P 3p. A shell may have gaps between its marks, so its centre is a mean and needn't be a level. Weight in a distant band can pull a mark far out, and the centre too.", "Densities of states are of both spins, and are converged to about 5%, except beside narrow peaks and in dips. Those at the Fermi level are averaged over about 0.1 eV, so beside a steep edge they take in its tail.", "The rest of the states lies in shells that aren't named, such as most elements' outer s, or in no orbital, as between the atoms. Most metals' empty p shells aren't projected on, so their neighbours' counts and shares take in part of that weight.", "The d shell of La is wide enough to take in part of the neighbours' states, so its weight in the filled states and at the Fermi level can be too high.", "The f shell of La is empty in the free atom, so its count is mixed in from other states, and its weight in the filled states and at the Fermi level depends much on the projection."], "values": {"filled_shells": {"La 5d": {"electrons_per_atom": 2.2, "centre_eV": null, "lower_mark_eV": null, "upper_mark_eV": -1.3}, "La 4f": {"electrons_per_atom": 0.3, "centre_eV": -2.33, "lower_mark_eV": -5.9, "upper_mark_eV": -0.4}, "Cu 3d": {"electrons_per_atom": 9.7, "centre_eV": -3.93, "lower_mark_eV": -5.2, "upper_mark_eV": -2.5}, "As 4s": {"electrons_per_atom": 1.6, "centre_eV": -11.58, "lower_mark_eV": -13.4, "upper_mark_eV": -4.2}, "As 4p": {"electrons_per_atom": 3.7, "centre_eV": -4.25, "lower_mark_eV": -7.3, "upper_mark_eV": -1.1}, "P 3p": {"electrons_per_atom": 4.0, "centre_eV": -4.21, "lower_mark_eV": -6.5, "upper_mark_eV": -1.4}}, "states_at_the_fermi_level_per_eV_per_atom": 0.18, "mean_states_per_eV_per_atom_in_ranges_from_the_fermi_level": {"−1.5 to 0 eV": 0.26, "−0.3 to 0 eV": 0.15, "0 to 0.3 eV": 0.22, "0 to 1.5 eV": 0.55}, "shares_at_the_fermi_level_percent": {"P 3p": 23, "La 5d": 21, "As 4p": 16, "La 4f": 11, "Cu 3d": 11, "As 4s": 2, "the rest": 16}, "states_at_the_fermi_level_per_eV_per_atom_of_its_element": {"La 5d": 0.19, "La 4f": 0.1, "Cu 3d": 0.049, "As 4s": 0.027, "As 4p": 0.28, "P 3p": 0.14}}, "structure": {"cell": {"a": 4.276, "c": 9.389}, "sites": [["La", "2g", 0, 0.5, 0.2494], ["Cu", "1a", 0, 0, 0], ["Cu", "1b", 0.5, 0.5, 0], ["Cu", "2g", 0, 0.5, 0.6236], ["As", "1c", 0.5, 0.5, 0.5], ["P", "1d", 0, 0, 0.5], ["P", "2g", 0, 0.5, 0.8698]], "relaxed_in": "r²SCAN", "starting_structure": "a calculated one from the Alexandria database"}, "ground_state": {"method": "r²SCAN", "program": "our DFT code", "energy_above_hull_meV_per_atom": 47, "magnetic_order": "none"}, "notes_on_the_results": {"notes": ["Part of La 5d lies far down, among the s bands, which pull its lower mark down to −10.3 eV, and can pull its centre too, which comes out at −4.11 eV, so neither is given as a value.", "Within 1.5 eV of the Fermi level the density of states, per eV and atom and averaged over about 0.1 eV, is highest (1.15) at the upper end of that range. Within 1.5 eV of the Fermi level it is lowest (0.13) at −0.15 eV."]}, "run_times": {"this_property": ["Our DFT code, r²SCAN single point with density of states (10 atoms, 256 k-points, 1,575-point k-mesh for the density of states): 27 s on 16 vCPUs (AMD EPYC)."]}}